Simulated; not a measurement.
{"formula": "K5BiO5", "space_group": "C2/c", "property": "relaxed structure and formation energy", "method": {"name": "r²SCAN", "program": "dft", "known_error": "On oxides and halides in our tests, it missed measured formation enthalpies by 0.07 eV per atom and volumes by 1% on average. Its competing phases and elements may have used any of our builds. Put on one zero, their energies agreed within 0.13 meV per atom in nine of ten, but about one magnetic run in fifty ended in another state."}, "notes": ["A learned potential took the relaxation's first steps, and DFT finished it. No distortion of lower symmetry was looked for, except any that an order of spins or orbitals brings, so the crystal may be unstable against one.", "The values with spin–orbit coupling rest on a further run, with no atom moved. All the others leave it out. In our tests on four compounds of Pb, formation energies lay 0.12 eV per atom below measured enthalpies on average without the coupling, and 0.03 below with it.", "The hull is built from a list of measured and predicted phases of these elements, in the same method. Most of those were relaxed by a learned potential and then loosely by DFT, which in a few left the potential's cell as it was.", "Without spin–orbit coupling, which lowers free atoms of Tl, Pb, Bi and Po, the cohesive energy is too high.", "A label such as K1 counts that element's sites, in the structure's order.", "The formation energy is relative to bcc K, rhombohedral Bi and O₂ molecules.", "The gap in r²SCAN is typically 20 to 30% too narrow, by our tests."], "caution": "Some of these results are doubtful; see the notes after them.", "values": {"formation_energy_eV_per_atom": -1.422, "energy_above_hull_meV_per_atom": 0, "cohesive_energy_eV_per_atom": 3.31, "band_gap_eV": 2.0, "gap_is_direct": true, "least_direct_gap_eV": 2.0, "density_g_per_cm3": 3.74, "volume_Å3_per_atom": 19.54, "magnetic_order": "none", "formation_energy_with_spin_orbit_eV_per_atom": -1.384, "band_gap_with_spin_orbit_eV": 2.02, "least_direct_gap_with_spin_orbit_eV": 2.02, "dimensions_of_bonding": 3, "is_polar": false, "nearest_neighbours_Å": {"Bi–O": 2.08, "K–O": 2.59}, "neighbours": {"K1": "5 O (2 at 2.59, 2 at 2.70 and 1 at 2.72 Å)", "K2": "5 O at 2.62 to 2.85 Å", "K3": "6 O at 2.67 to 3.42 Å and 2 K at 3.17 and 3.18 Å", "Bi": "5 O (3 at 2.08 and 2 at 2.12 Å) [BiO₅ trigonal bipyramid]", "O1 and O2": "1 Bi at 2.08 to 2.12 Å and 5 K at 2.59 to 2.86 Å", "O3": "1 Bi at 2.08 Å and 6 K at 2.64 to 3.42 Å"}, "shortest_distances_of_other_pairs_Å": {"K–Bi": 3.56}, "lowest_mixture_of_other_formulas": [{"formula": "K3BiO3", "space_group": "I-43m", "share_of_atoms": 0.636, "formation_energy_eV_per_atom": -1.521, "structure_is_from": "the Materials Project"}, {"formula": "K2O2", "space_group": "Cmce", "share_of_atoms": 0.364, "formation_energy_eV_per_atom": -1.18, "structure_is_from": "the Materials Project"}], "energy_above_that_mixture_meV_per_atom": -24}, "structure": {"cell": {"a": 6.968, "b": 11.784, "c": 11.006, "beta": 107.97}, "sites": [["K", "4e", 0, 0.0596, 0.25], ["K", "8f", 0.1031, 0.1385, 0.5396], ["K", "8f", 0.1237, 0.4084, 0.099], ["Bi", "4e", 0, 0.6525, 0.25], ["O", "4e", 0, 0.8289, 0.25], ["O", "8f", 0.1615, 0.3502, 0.6157], ["O", "8f", 0.2252, 0.4418, 0.878]], "relaxed_in": "r²SCAN", "before_relaxation": {"source": "a guess, made by putting other elements into another crystal's structure, and relaxing or resizing it with learned potentials", "space_group": "C2/c", "cell": {"a": 6.993, "b": 11.74, "c": 11.057, "beta": 107.73}, "sites": [["K", "4e", 0, 0.0638, 0.25], ["K", "8f", 0.1081, 0.1375, 0.5424], ["K", "8f", 0.13, 0.4065, 0.0961], ["Bi", "4e", 0, 0.6529, 0.25], ["O", "4e", 0, 0.8298, 0.25], ["O", "8f", 0.1597, 0.3507, 0.614], ["O", "8f", 0.2287, 0.4383, 0.8783]]}}, "notes_on_the_results": {"notes": ["Another structure of this formula, one built by analogy in space group C2/m, lies 84 meV per atom above the crystal.", "Not all of this formula's structures in our list were calculated, and another may lie nearer to the crystal in energy than the one that is 84 meV per atom higher.", "The relaxed crystal is itself among the listed phases, one built by analogy with a form of Na₅NbO₅.", "No moments survive from a start with parallel spins.", "The band gap is direct, at Γ. The valence bands are as high at the zone-boundary point k = (0, 1, 0), to within 0.01 eV. Here k is in the reciprocal axes of the conventional cell."]}, "run_times": {"relaxation_and_ground_state": ["The learned potential PET-MAD, first guess at the structure, which DFT may not use (22 atoms): 11 s on 4 vCPUs (Intel Xeon).", "r²SCAN single point, 2 runs (22 atoms): 27 s (18 k-points) and 31 s (24 k-points, spin-polarised) on 4 vCPUs (Intel Xeon).", "r²SCAN single point (22 atoms, 96 k-points): 10 s on 16 vCPUs (AMD EPYC).", "r²SCAN relaxation (22 atoms, 24 k-points, 5 steps): 24 s on 16 vCPUs (Intel Xeon).", "r²SCAN single point with band energies, 2 runs (22 atoms, 24 k-points): 9 s (bands at 19 k-points) and 35 s (bands at 76 k-points) on 16 vCPUs.", "r²SCAN+SOC single point with band energies (22 atoms, 18 k-points, bands at 10 k-points): 29 s on 16 vCPUs (Intel Xeon).", "Together these used 33 vCPU-minutes."]}}